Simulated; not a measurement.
{"material": "rutile TiO₂ with 1 La for Ti and 1 interstitial Li in 16 formula units, in the lowest arrangement found, stress-free", "wanted": "its energy against competing phases", "series": ["rutile TiO₂ with 1 M for Ti and 1 interstitial Li in 16 formula units, in the lowest arrangement found, stress-free: M changes", "rutile TiO₂ with 1 La for Ti in 16 formula units, made neutral, in the lowest arrangement found, stress-free: what makes it neutral changes", "rutile TiO₂ with n times 1 La for Ti and 1 interstitial Li, in the lowest arrangement found, stress-free: the share changes"], "method": "Plane-wave PAW DFT in VASP 6.6.1 (a patched build, r10), at 0 K and without spin, in a neutral periodic cell, Ti₁₅LaLiO₃₂. It has a cutoff of 600 eV, mostly the GW potentials, a correction for Pulay stress, and 8 k-points, moved a quarter of a step off Γ. The learned potential PET-MAD relaxed all 5 distinct arrangements of the added and missing atoms. It then searched for distortions from 184 shaken starts, and PBEsol relaxed its lowest 2 minima and went on from the lowest. The arrangements had two searches, of which the second and longer favoured symmetric ones, and replaced the first only if PBEsol put it 3 meV per formula unit lower. Each functional relaxed the atoms and the lattice itself, and went on downhill wherever a vibration at Γ was unstable, alone or with a strain, whose stiffness was taken from the learned potential. So only distortions with this cell's period were tried. Each other phase has its own search and relaxations, in a cell and on a k-mesh of its own. HSE06's energies are for the r²SCAN+rVV10 structures, as PBEsol's on a fine k-mesh plus the hybrid's change from it on a coarse one.", "definitions": "A formula unit is that of the undoped host, TiO₂, with its share of any added or missing atoms. Energies have no zero-point or thermal part, and no surfaces. A cell's framework is the bonds of the cations on Ti's sites, up to 1.3 times each one's mean length. The cell counts as its phase while it keeps most of the ideal framework's bonds, gains few others, and keeps roughly its shape, so it may be tilted, distorted, or rebuilt around a dopant. Coordinations are Hoppe's effective ones.", "known_errors": ["Against measurements, where the first method is judged by marks that were set beforehand.", "The enthalpy from undoped rutile to anatase, brookite and α-PbO₂-type TiO₂, in r²SCAN+rVV10, PBEsol, the LDA and HSE06: 3 changes are off by 169%, 287%, 240% and 305% of their mean size (mark 50%); the sign is right in 0, 0, 0 and 0 of 3 (mark 100%). That misses.", "Every method here puts undoped anatase, brookite and α-PbO₂-type TiO₂ below rutile, though all three are measured to lie above it.", "In four cases, finer k-meshes moved these energies by up to 1.5 meV per formula unit (6% of that difference), and HSE06's by up to 4 meV (1% of that one).", "A doped cell is one arrangement, and not an average over them. So the arrangement, and the cell's shape, can decide the sign of a change, and of a trend with the share.", "The learned potential slightly favours polar forms. Of the first 135 cells that were searched again from another seed, two ended lower, by 1 and 4 meV per formula unit. "], "the anatase phase's energy over the rutile one's, in meV per formula unit": {"r²SCAN+rVV10": -22.1, "PBEsol": -76.1, "LDA": -44.9, "HSE06": -118.7, "methods_agree_on_the_sign": "yes"}, "changes": {"from": "rutile TiO₂, stress-free", "the anatase phase's energy over the rutile one's, in meV per formula unit": {"r²SCAN+rVV10": -17.8, "PBEsol": -13.3, "LDA": -10.3, "HSE06": -27.4, "methods_agree_on_the_sign": "yes"}}, "each_phase_in_r²SCAN+rVV10": {"rutile": {"space_group": "P1", "a_b_c_A": [4.634, 4.684, 3.004], "volume_per_formula_unit_A3": 32.6, "mean_bond_A_and_coordination": {"Ti": [1.947, 5.5], "La": [2.318, 6.1], "Li": [1.928, 4.9]}, "framework's_bonds": {"ideal": 96, "lost": 0, "new": 2}, "largest_shift_from_an_ideal_site_A": 0.55, "HSE06_gap_eV": 3.58}, "anatase": {"space_group": "P1", "a_b_c_A": [3.801, 3.826, 9.889], "volume_per_formula_unit_A3": 35.95, "mean_bond_A_and_coordination": {"La": [2.338, 5.9], "Ti": [1.938, 5.6], "Li": [1.926, 4.6]}, "framework's_bonds": {"ideal": 96, "lost": 2, "new": 0}, "largest_shift_from_an_ideal_site_A": 0.7, "HSE06_gap_eV": 3.59}}, "notes_on_the_results": {"doubts": ["The rutile cell is partly rebuilt, since its framework has 2 bonds that the ideal phase lacks."]}, "run_times": ["a search with the learned potential PET-MAD, 2 runs (49 atoms): 335 to 339 s each on 16 vCPUs (Intel Xeon).", "a search with the learned potential PET-MAD, 2 runs (49 atoms): 439 to 452 s each on 32 vCPUs (AMD EPYC, Intel Xeon).", "PBEsol relaxation in VASP, 7 runs (49 atoms): 416 to 1,243 s each on 32 vCPUs (AMD EPYC, Intel Xeon).", "PBEsol forces on displaced atoms in VASP, 36 runs (49 atoms): 1,145 to 3,417 s each on 32 vCPUs (AMD EPYC, Intel Xeon).", "r²SCAN+rVV10 relaxation in VASP, 5 runs (49 atoms): 775 to 1,905 s each on 32 vCPUs (AMD EPYC, Intel Xeon).", "PBEsol permittivity and Born charges by perturbation theory in VASP, 3 runs (49 atoms): 2,002 to 4,644 s each on 32 vCPUs (AMD EPYC).", "r²SCAN+rVV10 forces on displaced atoms in VASP, 20 runs (49 atoms): 778 to 2,117 s each on 32 vCPUs (AMD EPYC, Intel Xeon).", "r²SCAN+rVV10 relaxation under constant forces in VASP, 6 runs (49 atoms): 1,444 to 2,628 s each on 32 vCPUs (AMD EPYC).", "r²SCAN+rVV10 levels on a fine mesh in VASP (49 atoms): 1,367 s on 32 vCPUs (AMD EPYC).", "PBEsol relaxation under constant forces in VASP, 3 runs (49 atoms): 709 to 1,245 s each on 32 vCPUs (AMD EPYC, Intel Xeon).", "PBEsol levels on a fine mesh in VASP, 3 runs (49 atoms): 1,097 to 1,122 s each on 32 vCPUs (AMD EPYC).", "LDA relaxation in VASP, 3 runs (49 atoms): 292 to 1,314 s each on 32 vCPUs (AMD EPYC, Intel Xeon).", "LDA forces on displaced atoms in VASP, 11 runs (49 atoms): 450 to 2,676 s each on 32 vCPUs (AMD EPYC).", "LDA permittivity and Born charges by perturbation theory in VASP (49 atoms): 5,475 s on 32 vCPUs (AMD EPYC).", "LDA relaxation under constant forces in VASP, 3 runs (49 atoms): 326 to 1,206 s each on 32 vCPUs (AMD EPYC).", "LDA levels on a fine mesh in VASP (49 atoms): 1,171 s on 32 vCPUs (AMD EPYC).", "HSE06 single point in VASP, 2 runs (49 atoms): 1,868 to 2,382 s each on 32 vCPUs (AMD EPYC).", "dielectric-dependent hybrid single point in VASP (49 atoms): 2,176 s on 32 vCPUs (AMD EPYC)."]}